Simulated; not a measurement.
{"formula": "Tl4Ta2S11", "space_group": "P-1", "property": "surface energy and band edges", "of": {"face": "(1 1 0)", "termination": "TlS3, with Tl at 0.16 Å beneath it as cut"}, "method": {"name": "r²SCAN+rVV10 on a slab, with HSE06 for the band edges that are marked so", "program": "dft", "known_error": "In our tests on ten faces, ionisation energies were on average 0.4 eV off in HSE06 and 0.8 in r²SCAN, and up to 1.1 and 1.7 too low (MgO), and seven faces' affinities 0.3 and 0.4 eV off on average, and up to 0.9 and 1.2; the surface energy is untested."}, "notes": ["The slab is bare and stoichiometric. A learned potential (PET-OMat) chose its cut and starting positions, from which r²SCAN+rVV10 relaxed it, with its middle held. A reconstruction may have been missed.", "The remaining notes are on the crystal's structure and ground state.", "The gap in r²SCAN+rVV10 is typically 20 to 30% too narrow, by our tests."], "values": {"surface_energy_J_per_m2": 0.2, "ionisation_energy_eV": 5.09, "electron_affinity_eV": 3.5, "ionisation_energy_hse06_eV": 5.33, "electron_affinity_hse06_eV": 3.19, "gap_at_face_eV": 1.59, "tensile_surface_stress_averaged_over_directions_N_per_m": 0.1, "outer_atoms_move_out_from_slab_middle_A": {"Tl": -0.17, "S": 0.02}}, "structure": {"cell": {"a": 7.716, "b": 8.872, "c": 13.251, "alpha": 73.02, "beta": 88.76, "gamma": 85.9}, "sites": [["Tl", "2i", 0.0035, 0.278, 0.3834], ["Tl", "2i", 0.2494, 0.5902, 0.9169], ["Tl", "2i", 0.2819, 0.0278, 0.9316], ["Tl", "2i", 0.4347, 0.2391, 0.522], ["Ta", "2i", 0.1644, 0.8887, 0.3105], ["Ta", "2i", 0.3824, 0.631, 0.198], ["S", "2i", 0.0295, 0.3208, 0.616], ["S", "2i", 0.0966, 0.9337, 0.7484], ["S", "2i", 0.1028, 0.5589, 0.1532], ["S", "2i", 0.1081, 0.8003, 0.1318], ["S", "2i", 0.1322, 0.1381, 0.1693], ["S", "2i", 0.2296, 0.9593, 0.4571], ["S", "2i", 0.2307, 0.5989, 0.3903], ["S", "2i", 0.3826, 0.5156, 0.685], ["S", "2i", 0.4583, 0.3467, 0.257], ["S", "2i", 0.4666, 0.8675, 0.2465], ["S", "2i", 0.4813, 0.2994, 0.9636]], "relaxed_in": "r²SCAN+rVV10", "starting_structure": "a measured one from the Crystallography Open Database", "slab": {"atoms": 102, "thickness_A": 17.7, "surface_cell": {"a": 11.33, "b": 13.25, "gamma": 77.6}}}, "ground_state": {"method": "r²SCAN+rVV10", "program": "dft", "energy_above_hull_meV_per_atom": 0, "magnetic_order": "none"}, "notes_on_the_results": {"notes": ["The cut breaks 9.5 Tl–S (3.00 to 3.47 Å) bonds per nm², besides 2.0 Tl–Tl (3.78 to 3.79 Å) and 1.4 Tl–S (3.55 Å) contacts, for the two new faces together.", "The values leave out spin–orbit coupling, which takes the crystal's gap from 1.59 to 1.54 eV, and can move both band edges."]}, "run_times": {"this_property": ["The learned potential PET-OMat, first guess at the structure, which DFT may not use (34 atoms): 12 s on 4 vCPUs (AMD EPYC).", "The learned potential PET-OMat, screening and relaxations of candidate slabs, 3 runs (at most 128 atoms): from 2.1 min (1 face) to 14 min (15 faces) on 16 vCPUs, summing to 18 min.", "r²SCAN+rVV10 relaxation in a fixed cell, 8 runs (cell with vacuum): from 35 s (34 atoms, 6 k-points, 9 steps) to 2.1 min (102 atoms, 4 k-points, 8 steps) on 16 vCPUs, summing to 9.4 min.", "r²SCAN+rVV10 single point, 15 runs: from 7 s (34 atoms, 18 k-points) to 67 s (102 atoms, 6 k-points, cell with vacuum) on 16 vCPUs, summing to 7.7 min.", "r²SCAN+rVV10 single point with band energies, 6 runs: from 12 s (34 atoms, 12 k-points, bands at 1 k-point) to 3.7 min (102 atoms, 4 k-points, bands at 14 k-points, cell with vacuum) on 16 vCPUs (Intel Xeon), summing to 10 min.", "HSE06 single point with band energies (34 atoms, 8 k-points, bands at 5 k-points): 50 s on 32 vCPUs (Intel Xeon).", "HSE06 single point, 4 runs (cell with vacuum): from 75 s to 1.8 min (both of those: 34 atoms, 4 k-points) on 16 vCPUs (Intel Xeon), summing to 6.2 min.", "Together these used 14 vCPU-hours.", "These runs were for 4 cuts of its faces together."]}}